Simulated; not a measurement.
{"material": "amorphous Al₂O₃", "defect": "Sr in place of Al", "method": "These results are calculated by density functional theory, in the hybrid HSE06 unless a key names another functional. The film is modelled by 6 periodic cells, with no surface, which were chosen from 8 for a low energy and a wide gap. First the learned potential PET-MAD-S 1.6 quenched them from the melt at about 60 K/ps, with springs to keep hot anions from pairing. r²SCAN then aged each by keeping whichever of over 100 local disturbances lowered it, and r²SCAN+rVV10 relaxed it to zero stress. Plain r²SCAN then relaxed its atoms once more. Each site is a random Al atom of a cell. The film only relaxes about the defect, and isn't melted or annealed with it, so an impurity that was there during growth may be bonded otherwise. Our plane-wave PAW DFT code relaxed each charge at fixed volume and spin, first in r²SCAN (500 eV) from distorted starts and from the neighbouring charges' structures, and then in HSE06 (450 eV) from the best of those, at the k-point (¼, ¼, ¼), with Γ too for the band edges. Spin–orbit coupling and zero-point motion are left out. Charged cells have Kumagai and Oba's correction, and vertical levels that of Gake et al., both in our own code, with the film's dielectric constants from perturbation theory in r²SCAN, at Γ in one to three of its cells.", "known_error": "In our tests, mostly on vacancies, H and main-group guests in oxides and nitrides, a site's thermodynamic level in HSE06 moved by 0.05 eV in VASP at the same structures (root mean square), by 0.2 in a cell four times as large, and by 0.2 with 60% more starts, which moved a mean of six sites by 0.1. Most hardly moved, and a few by 1 eV or more. Those starts moved HSE06's vertical levels by 0.4 eV, and formation energies in both HSE06 and r²SCAN by 0.2, apart from two sites in Si₃N₄. Where we compared them, HSE06's gaps of such cells lay from about 1.5 eV under measured ones (SiO₂ and AlN) to about 1 over (Nb₂O₅), so whether a level near an edge is in a real film's gap isn't settled.", "check_against_measurements": "In HSE06, eleven vertical levels in amorphous oxides were 0.9 eV from measured absorption, photoemission and detrapping energies (root mean square), which misses our bar of 0.6, though an absorption also has the attraction that these leave out. The error in a change was 1.2 eV, against 2.1 for predicting none. HSE06's thermodynamic levels in two silicate glasses failed against redox potentials in melts: under 80% of pairs were in order, and changes were worse than predicting none. A melt compensates each charge and these cells don't, and the errors follow the defect's charge, by about 1 eV for each unit.", "definitions": "A level is the Fermi level at which two relaxed charges are equal in energy, whatever barrier lies between them. A vertical level keeps the atoms of its first charge, and has no attraction between electron and hole. Each method's edges are its own highest filled and lowest empty levels of the same cell with nothing added. They can be tail states, and they and the film's own traps can lie on the miscoordinated atoms that a fast quench leaves. U is the level at which a charge gains an electron less that at which it loses one. It is given only at sites where every carrier is on or beside the defect, and the spin on the Sr changes in both steps with no bond between anions made or broken, so its mean needn't be the difference of the mean levels. A carrier counts as spread if under about half of it lies in a sphere of 15 atoms' volume. So small a cell can't hold a shallow, hydrogen-like state. A state with no unpaired electron is spin-restricted. Each method has its own state of each charge, which is the lowest that it found, except that one with a spread carrier has to be 0.7 eV lower to count, and one with a carrier trapped elsewhere 0.5 eV. Charges that weren't tried can be lower, as the film itself can trap further carriers. A bond is any contact within 0.45 Å of the covalent radii's sum that no third atom bridges at over 80°. Formation energies have the Fermi level at the method's own valence edge, and exchange atoms with fcc Sr and fcc Al. They leave out what the glass itself gained, where undoing the defect shows a gain. If the Sr held all the change, its formal valence would be the charge plus 3. An atom's spin or share is that in its Voronoi cell.", "charges_tried": ["0", "−1"], "site": "5 of 6", "place_angstrom": [6.56, 7.58, 10.44], "bonds_of_the_Al_that_was_there_in_r2scan": "O at 1.82, O at 1.82, O at 1.91, O at 1.96, O at 2.02 Å", "the_host_cells_atoms_by_number_of_bonds_in_r2scan": {"Al": {"4": 24, "5": 18, "6": 2}, "O": {"2": 4, "3": 58, "4": 4}}, "structure_before_relaxing_made_from_the_r2scan_host": {"lattice_angstrom": [[10.76, 0.053, -0.124], [0.053, 10.451, 0.085], [-0.123, 0.085, 10.452]], "positions_angstrom": {"Al1": [5.57, 2.21, 2.63], "Al2": [8.26, 2.24, 7.97], "Al3": [1.29, 0.27, 4.81], "Al4": [3.82, 8.8, 1.04], "Al5": [1.55, 2.89, 6.32], "Al6": [9.18, 9.46, 0.87], "Al7": [4.74, 8.93, 8.48], "Al8": [1.46, 7.59, 5.53], "Al9": [5.71, 5.03, 8.74], "Al10": [4.79, 2.95, 6.31], "Al11": [0.52, 2.79, 3.82], "Al12": [7.01, 4.79, 1.19], "Al13": [9.42, 7.19, 7.05], "Al14": [5.37, 8.27, 4.06], "Al15": [2.75, 3.85, 2.06], "Al16": [10.48, 10.25, 8.64], "Al17": [10.44, 5.08, 5.86], "Al18": [2.83, 6.94, 2.74], "Al19": [4.54, 10.47, 5.92], "Al20": [7.46, 10.22, 8.78], "Al21": [10.41, 4.63, 1.31], "Al22": [8.62, 9.51, 6.16], "Al23": [3.4, 6.16, 10.21], "Al24": [3.14, 4.82, 4.74], "Al25": [3.12, 3.59, 9.37], "Al26": [5.78, 2.25, 10.0], "Al27": [2.93, 1.21, 8.31], "Al28": [8.92, 5.18, 9.27], "Al29": [6.13, 7.31, 6.44], "Al30": [8.54, 0.95, 3.16], "Al31": [6.01, 5.14, 3.85], "Al32": [3.06, 6.56, 7.48], "Al33": [6.32, 10.14, 1.97], "Al34": [1.05, 0.19, 1.58], "Al35": [1.97, 8.87, 8.66], "Al36": [7.49, 4.44, 6.65], "Al37": [0.41, 7.01, 9.93], "Al38": [7.26, 1.35, 5.45], "Al39": [3.32, 0.72, 3.01], "Al40": [8.61, 3.69, 3.66], "Al41": [7.81, 7.52, 2.64], "Al42": [0.09, 2.44, 9.64], "Al43": [0.0, 8.19, 3.4], "O44": [5.49, 1.46, 5.67], "O45": [1.37, 1.04, 3.14], "O46": [6.76, 8.82, 3.2], "O47": [6.01, 1.39, 1.1], "O48": [0.59, 1.65, 5.54], "O49": [2.71, 6.13, 5.79], "O50": [1.42, 7.17, 3.69], "O51": [3.29, 5.27, 3.04], "O52": [8.05, 2.66, 6.27], "O53": [7.42, 4.56, 4.71], "O54": [8.45, 0.11, 4.7], "O55": [7.04, 1.45, 9.08], "O56": [8.14, 3.91, 8.41], "O57": [0.55, 8.76, 9.71], "O58": [2.18, 8.19, 7.05], "O59": [5.66, 6.67, 4.78], "O60": [8.12, 8.06, 0.96], "O61": [2.06, 6.72, 9.09], "O62": [5.58, 8.93, 0.88], "O63": [3.78, 5.03, 8.49], "O64": [10.69, 9.37, 1.88], "O65": [9.83, 6.63, 8.74], "O66": [9.94, 9.14, 7.24], "O67": [5.09, 0.41, 3.1], "O68": [5.96, 3.98, 10.24], "O69": [1.73, 2.61, 9.02], "O70": [7.2, 2.04, 3.66], "O71": [0.63, 9.15, 4.82], "O72": [3.06, 0.19, 4.79], "O73": [4.6, 7.49, 7.51], "O74": [3.69, 2.42, 2.53], "O75": [8.96, 9.92, 9.63], "O76": [0.31, 1.04, 0.32], "O77": [3.44, 9.02, 9.66], "O78": [9.87, 1.58, 8.32], "O79": [6.56, 5.89, 7.41], "O80": [1.49, 0.12, 8.21], "O81": [6.68, 6.2, 2.35], "O82": [2.82, 10.17, 1.64], "O83": [3.09, 4.43, 0.42], "O84": [3.17, 2.38, 6.88], "O85": [5.46, 9.03, 5.64], "O86": [3.96, 8.22, 3.06], "O87": [7.87, 7.94, 6.38], "O88": [8.11, 0.08, 1.75], "O89": [8.69, 4.37, 1.95], "O90": [10.12, 4.03, 10.1], "O91": [0.2, 6.18, 1.0], "O92": [7.58, 5.92, 10.23], "O93": [5.14, 6.53, 10.01], "O94": [4.21, 10.43, 7.67], "O95": [2.98, 7.2, 1.03], "O96": [8.94, 5.47, 6.64], "O97": [10.19, 4.22, 4.36], "O98": [4.72, 4.14, 5.0], "O99": [0.75, 4.2, 7.04], "O100": [7.59, 0.22, 7.0], "O101": [0.03, 6.78, 6.06], "O102": [9.26, 7.51, 3.5], "O103": [5.93, 3.94, 2.46], "O104": [5.82, 3.59, 7.51], "O105": [4.11, 2.1, 9.4], "O106": [0.99, 3.67, 2.22], "O107": [6.44, 8.82, 8.99], "O108": [2.01, 3.51, 4.68], "O109": [9.7, 2.19, 3.15], "Sr110": [6.56, 7.58, 10.44]}}, "gap_in_hse06_ev": 5.31, "gap_in_r2scan_ev": 4.22, "levels": [{"charges": "0/−1", "above_valence_edge_in_hse06_ev": 0.85, "below_conduction_edge_in_hse06_ev": 4.46, "above_valence_edge_in_r2scan_ev": -0.27, "notes_on_hse06": ["Here the spin changes on the atoms beside the Sr, and hardly on the Sr itself."]}], "vertical_levels": [{"from_charge": "0", "to_charge": "−1", "above_valence_edge_in_hse06_ev": 2.47, "below_conduction_edge_in_hse06_ev": 2.84}], "states_in_hse06": [{"charge": "0", "unpaired_electrons": 1, "carriers": "on or beside the defect", "lowest_of_the_charges_tried_at_fermi_levels": "below 0.85 eV", "formation_energy_in_r2scan_ev": 2.76, "bonds_of_the_added_Sr": "O at 2.37, O at 2.38, O at 2.44, O at 2.48, O at 2.58, O at 2.89, O at 2.98, O at 3.06 Å", "atoms_with_most_spin": [{"atom": "O93", "spin": 0.68, "from_the_added_atom_angstrom": 2.4, "bonds": "Al at 1.85, Al at 1.98, Sr at 2.44 Å"}, {"atom": "O73", "spin": 0.26, "from_the_added_atom_angstrom": 3.5, "bonds": "Al at 1.79, Al at 1.85, Al at 1.93 Å"}], "other_minima": [{"uncorrected_energy_over_this_in_hse06_ev": 0.15, "unpaired_electrons": 1, "carriers": "some trapped elsewhere in the film"}, {"uncorrected_energy_over_this_in_hse06_ev": 0.44, "unpaired_electrons": 1}], "unpaired_electrons_tried_in_either_method": [1], "starts": {"HSE06": 5, "r²SCAN": 13}, "largest_force_ev_per_angstrom": 0.025, "relaxed_positions_of_atoms_that_moved_over_0.15_angstrom": {"Al1": [5.63, 2.34, 2.57], "Al2": [8.28, 2.09, 7.78], "Al6": [9.48, 9.85, 0.76], "Al7": [4.45, 8.91, 8.33], "Al9": [5.31, 4.93, 8.38], "Al12": [7.39, 4.82, 1.63], "Al16": [10.34, 10.14, 8.55], "Al20": [7.28, 10.27, 8.61], "Al21": [10.42, 4.45, 1.37], "Al22": [8.62, 9.42, 6.02], "Al23": [2.98, 6.17, 10.26], "Al25": [3.28, 3.44, 9.36], "Al26": [5.63, 2.15, 9.87], "Al27": [2.76, 1.02, 8.31], "Al28": [8.89, 4.9, 9.29], "Al32": [2.86, 6.41, 7.46], "Al33": [6.34, 10.29, 1.85], "Al34": [1.1, 0.31, 1.67], "Al35": [1.72, 8.57, 8.8], "Al37": [-0.66, 7.3, 10.55], "Al40": [8.69, 3.53, 4.0], "Al41": [8.08, 7.73, 2.65], "Al43": [0.03, 8.41, 3.55], "O45": [1.47, 1.15, 3.19], "O46": [6.77, 8.87, 2.98], "O47": [6.15, 1.61, 1.04], "O48": [0.71, 1.67, 5.65], "O50": [1.4, 7.33, 3.71], "O52": [8.18, 2.64, 6.07], "O54": [8.31, 0.04, 4.59], "O55": [6.9, 1.48, 8.88], "O56": [8.16, 3.73, 8.3], "O57": [0.23, 8.69, 9.87], "O60": [8.92, 8.06, 1.02], "O62": [5.51, 9.26, 0.71], "O63": [3.51, 4.77, 8.03], "O64": [10.78, 9.55, 2.06], "O65": [9.33, 6.66, 8.96], "O67": [5.18, 0.56, 3.01], "O68": [5.14, 3.83, 9.76], "O69": [1.73, 2.47, 9.08], "O71": [0.69, 9.27, 4.98], "O72": [3.16, 0.2, 4.67], "O73": [4.48, 7.31, 7.54], "O75": [8.72, 9.9, 9.53], "O76": [0.02, 0.88, 0.42], "O77": [3.29, 8.97, 9.63], "O80": [1.32, -0.08, 8.35], "O81": [7.05, 6.32, 2.47], "O83": [2.9, 4.41, 0.33], "O89": [8.89, 4.19, 2.27], "O90": [10.11, 3.85, 10.16], "O91": [0.08, 6.03, 1.14], "O92": [7.63, 5.25, 10.46], "O93": [4.72, 6.32, 9.66], "O94": [3.94, 10.34, 7.48], "O97": [10.27, 4.17, 4.54], "O100": [7.76, 0.29, 6.91], "O102": [9.26, 7.91, 3.85], "O103": [6.0, 4.09, 2.47], "O104": [5.87, 3.63, 7.21], "O105": [3.98, 1.69, 9.44], "O107": [6.17, 9.0, 8.46], "O109": [9.79, 2.07, 3.39], "Sr110": [6.82, 7.46, 10.14]}}, {"charge": "−1", "unpaired_electrons": 0, "lowest_of_the_charges_tried_at_fermi_levels": "above 0.85 eV", "formation_energy_in_r2scan_ev": 2.49, "correction_included_in_hse06_ev": 0.02, "bonds_of_the_added_Sr": "O at 2.30, O at 2.37, O at 2.41, O at 2.53, O at 2.57, O at 2.96, O at 2.99, O at 3.01 Å", "other_minima": [{"uncorrected_energy_over_this_in_hse06_ev": 0.13, "unpaired_electrons": 0}], "unpaired_electrons_tried_in_either_method": [0], "starts": {"HSE06": 2, "r²SCAN": 10}, "largest_force_ev_per_angstrom": 0.042, "relaxed_positions_of_atoms_that_moved_over_0.15_angstrom": {"Al2": [8.28, 2.07, 7.79], "Al3": [1.42, 0.32, 4.86], "Al5": [1.63, 2.94, 6.47], "Al6": [9.48, 9.84, 0.77], "Al7": [4.45, 8.86, 8.29], "Al9": [5.31, 5.02, 8.53], "Al11": [0.59, 2.78, 3.98], "Al12": [7.39, 4.8, 1.64], "Al16": [10.34, 10.13, 8.55], "Al17": [10.47, 5.07, 6.03], "Al20": [7.28, 10.24, 8.62], "Al21": [10.41, 4.43, 1.4], "Al22": [8.6, 9.41, 6.04], "Al23": [3.12, 6.17, 10.28], "Al25": [3.29, 3.43, 9.37], "Al26": [5.61, 2.1, 9.88], "Al27": [2.77, 0.98, 8.33], "Al28": [8.91, 4.88, 9.31], "Al32": [2.93, 6.44, 7.47], "Al33": [6.34, 10.29, 1.85], "Al34": [1.1, 0.3, 1.68], "Al35": [1.73, 8.53, 8.83], "Al37": [-0.67, 7.29, 10.56], "Al40": [8.67, 3.51, 4.05], "Al41": [8.08, 7.72, 2.64], "Al42": [0.08, 2.28, 9.63], "Al43": [0.03, 8.4, 3.56], "O45": [1.47, 1.13, 3.21], "O46": [6.78, 8.86, 2.95], "O47": [6.16, 1.6, 1.06], "O48": [0.73, 1.65, 5.67], "O50": [1.4, 7.32, 3.72], "O52": [8.18, 2.62, 6.07], "O54": [8.3, 0.02, 4.6], "O55": [6.9, 1.45, 8.9], "O56": [8.18, 3.71, 8.32], "O57": [0.22, 8.67, 9.89], "O60": [8.91, 8.06, 1.03], "O62": [5.5, 9.29, 0.72], "O63": [3.53, 4.78, 8.05], "O64": [10.79, 9.54, 2.07], "O65": [9.36, 6.63, 8.97], "O66": [9.85, 9.01, 7.23], "O67": [5.18, 0.56, 3.03], "O68": [5.13, 3.75, 9.78], "O69": [1.74, 2.45, 9.08], "O71": [0.69, 9.26, 4.98], "O72": [3.16, 0.19, 4.68], "O73": [4.47, 7.38, 7.33], "O75": [8.73, 9.9, 9.54], "O76": [0.03, 0.88, 0.43], "O77": [3.3, 8.99, 9.61], "O79": [6.55, 5.94, 7.58], "O80": [1.31, -0.1, 8.37], "O81": [7.07, 6.3, 2.49], "O83": [2.88, 4.39, 0.34], "O89": [8.87, 4.15, 2.3], "O90": [10.12, 3.83, 10.18], "O91": [0.02, 6.01, 1.19], "O92": [7.66, 5.22, 10.48], "O93": [4.78, 6.3, 9.79], "O94": [3.94, 10.32, 7.46], "O97": [10.26, 4.16, 4.56], "O99": [0.74, 4.17, 7.21], "O100": [7.74, 0.28, 6.92], "O102": [9.26, 7.9, 3.84], "O103": [5.99, 4.09, 2.49], "O104": [5.88, 3.66, 7.27], "O105": [3.97, 1.63, 9.47], "O107": [6.16, 8.98, 8.48], "O109": [9.79, 2.05, 3.43], "Sr110": [6.74, 7.43, 10.18]}}]}